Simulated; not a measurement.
{"formula": "C8H10BrNO", "space_group": "P-1", "property": "band gap under pressure", "method": {"name": "r²SCAN+rVV10, from cells of slightly less and more volume with the shape and atoms relaxed, at 0 K", "program": "dft", "known_error": "In our tests of r²SCAN on nine mostly stiff crystals without moments, the gap's dE/d ln V was on average 1.0 eV from the measured one and its dE/dP 7 meV per GPa, though a soft crystal's error per GPa can be many times that."}, "notes": ["Its molecules, chains or layers are only weakly bound to one another, so the modulus, and any slope per GPa, is rough.", "The remaining notes are on the crystal's structure and ground state.", "In a crystal of molecules, the gap in r²SCAN+rVV10 was typically 35 to 45% narrower than by G₀W₀ in our tests."], "caution": "Some of these results are doubtful; see the notes after them.", "structure": {"cell": {"a": 5.027, "b": 9.127, "c": 9.268, "alpha": 77.19, "beta": 87, "gamma": 72.96}, "sites": [["C", "2i", 0.0803, 0.066, 0.2636], ["C", "2i", 0.0811, 0.8029, 0.3842], ["C", "2i", 0.1232, 0.1884, 0.7154], ["C", "2i", 0.1276, 0.9263, 0.8344], ["C", "2i", 0.1359, 0.6464, 0.9636], ["C", "2i", 0.1827, 0.9309, 0.3723], ["C", "2i", 0.2292, 0.0555, 0.8237], ["C", "2i", 0.2469, 0.7834, 0.9503], ["H", "2i", 0.0905, 0.3186, 0.0268], ["H", "2i", 0.0569, 0.4246, 0.7026], ["H", "2i", 0.1604, 0.1653, 0.2581], ["H", "2i", 0.1593, 0.6983, 0.47], ["H", "2i", 0.1823, 0.6023, 0.8618], ["H", "2i", 0.2333, 0.5548, 0.058], ["H", "2i", 0.3152, 0.3488, 0.5978], ["H", "2i", 0.3404, 0.9249, 0.4506], ["H", "2i", 0.3678, 0.31, 0.7845], ["H", "2i", 0.3892, 0.0507, 0.8996], ["O", "2i", 0.4346, 0.7793, 0.0324], ["N", "2i", 0.2262, 0.3248, 0.7019], ["Br", "2i", 0.3584, 0.3933, 0.3466]], "relaxed_in": "r²SCAN+rVV10", "starting_structure": "a measured one from the Crystallography Open Database"}, "values": {"gap_slope_with_pressure_meV_per_GPa": -20.5, "gap_slope_with_log_volume_eV": 0.32, "least_direct_gap_slope_with_log_volume_eV": 0.3, "hydrostatic_bulk_modulus_GPa": 15.8}, "ground_state": {"method": "r²SCAN+rVV10", "program": "dft", "energy_above_hull_meV_per_atom": 156, "band_gap_eV": 2.83, "magnetic_order": "none"}, "notes_on_the_results": {"notes": ["With 2% less and more volume (steps of 0.02 in ln V), and the shape and atoms relaxed, the pressure changes by +0.34 and −0.29 GPa, which is a bulk modulus of 15.8 GPa. Each 1% of volume changes a by 0.23%, b by 0.38% and c by 0.42%, and the angles too.", "The r²SCAN+rVV10 gap changes by −8 meV when squeezed and by +5 meV when stretched, so dE/d ln V is 0.32 eV and dE/dP is −20.5 meV per GPa.", "The least direct gap changes by −7 meV when squeezed and by +5 meV when stretched, so its dE/d ln V is 0.30 eV and its dE/dP is −19.3 meV per GPa.", "A slope of under 1 eV in the volume is within the method's error, so even its sign is unsure.", "The remaining notes are on the crystal's structure and ground state.", "Its volume ends 6% smaller than in the measured structure from which it began. The calculation leaves out thermal and zero-point expansion."]}, "run_times": {"this_property": ["r²SCAN+rVV10 relaxation in a fixed cell, 11 runs (42 atoms, 108 k-points): from 21 s (1 step) to 1.9 min (9 steps) on 16 vCPUs, summing to 9.3 min.", "r²SCAN+rVV10 single point with band energies, 3 runs (42 atoms, 30 k-points, bands at 71 k-points): 11 to 19 s each on 16 vCPUs, summing to 47 s.", "Together these used 2.7 vCPU-hours."]}}